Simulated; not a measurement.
{"material": "amorphous SiO₂/largely crystalline HfO₂ with an oxide layer of 75% Pa and 25% In", "family": "dipole layers between amorphous silica and largely crystalline hafnia", "design": {"dopant": "In", "codopant": "Pa", "share": 75}, "added_cations_1e14_per_cm2": {"In": 1.81, "Pa": 5.44}, "method": "Learned potentials made this structure. NEP89 quenched the two films, and PET-MAD relaxed them, and then, with every mass set to 25 u, melted the middle of the stack at 5000 K, held it at 3200 K for 4.5 ps, cooled it to 1400 K in 9 ps and then to 100 K, and relaxed it. r²SCAN at 500 eV (PAW, Γ point, dipole correction) then relaxed it for up to 12 steps, towards 0.12 eV/Å. Atoms tagged 0 stayed where the potentials put them, and those tagged 2 moved as one body. The undoped stacks' and crystalline oxides' values were calculated beforehand in the DFT code, with the same PAW files. A threshold shift is the vacuum step of a blank, which is the same stack with a layer of HfO₂, less this stack's.", "check_against_measurements": "This method missed its check: for six elements, differences between mean shifts were 0.32 V off, where 0.25 was allowed and predicting no change gives 0.44. That supports a large change's direction, and not its size. The other quantities are unchecked. No measured shift was compared for In. No measured shift was compared for Pa.", "limits": "There is no silicon channel, gate metal or fixed charge, and the layer was put at the interface by hand. The potentials have no explicit long-range electrostatics. PET-MAD's energies favour large dipoles more than r²SCAN's do, so it probably exaggerates differences between layers. The slab's free faces can set its gap. The melt's height is fixed by an assumed volume for each oxide, which the added thickness mostly repeats.", "note": "This is one small glass. Its step scatters from glass to glass by 0.6 to 1.2 V, depending on the layer, so only the mean of many is a prediction. A state's shares are as the DFT code divides it among the atoms, and another division would give other shares.", "zero_of_the_shifts": "The blank only adds HfO₂ to HfO₂, which should shift nothing, yet its vacuum step lies 0.26 ± 0.05 V from that of the stack with no layer, for an unknown cause. So the zero of these shifts is unsure by about that much, and those from the blank were mostly more negative than the measured ones. This layer's mean shift is negative from the blank and positive from the stack with no layer, so the calculation doesn't show which way it moves a threshold.", "threshold_shift_of_all_cells_V": {"mean": -0.176, "standard_error": 0.06, "cells": 127, "mean_from_the_stack_with_no_layer": 0.085}, "r2SCAN": {"vacuum_step_hafnia_less_silica_eV": -1.204, "slab_gap_eV": 3.117, "highest_filled_state_shares": {"Si": 0.01, "O": 0.88, "Hf": 0.01, "Pa": 0.08, "In": 0.02}, "lowest_empty_state_shares": {"Si": 0.0, "O": 0.08, "Hf": 0.0, "Pa": 0.92, "In": 0.0}, "threshold_shift_V": -0.709, "largest_force_left_eV_per_angstrom": 0.094, "dopants": {"In": {"effective_coordination_number": 5.14, "oxygen_bond_angstrom": 2.14, "share_of_its_oxygens_on_Si": 0.45, "share_of_its_oxygens_on_Hf": 0.45}, "Pa": {"effective_coordination_number": 4.95, "oxygen_bond_angstrom": 2.153, "share_of_its_oxygens_on_Si": 0.46, "share_of_its_oxygens_on_Hf": 0.29}}, "Si_O_Si_bridges": 40, "oxygens_on_one_Si": 16, "O_O_bonds": 0}, "structure_from_the_learned_potentials": {"cell_angstrom": [10.5, 10.5, 30.0], "elements": "Si Si O O O O Si Si O Si Si Si O O Si O O O O O Si Si Si O Si Si O O Si Si O Si O O O O O Si Si O O O O O O O O O O O Si O Si O O O Si O O O Si O O O O O O O O Si Si O O O O O O O O Hf Hf O Hf Hf O O Hf O O Hf Hf O O O Hf O O O O O O O Hf O O Hf Hf Hf Hf O O Hf Hf O O O Hf Hf O O O O O O Hf O O Hf Hf O O O O Hf O O Hf O O O Hf O Hf O O O O O O O O O Pa O O O Pa O Pa Pa O O In O Pa O Pa O In O", "tags": "01010001011101111101010101100000111011110001101110110101101000011001101012222211222222211221121212121111111222211221222111212212121221111122111111111111111111111111111111", "positions_angstrom": [[0.085, 1.847, 6.541], [1.113, 8.186, 9.535], [5.733, 1.923, 9.204], [1.493, 9.68, 13.242], [9.48, 2.924, 5.91], [9.494, 8.159, 6.481], [8.336, 3.964, 6.537], [1.758, 8.954, 14.66], [6.788, 7.422, 6.251], [2.743, 2.288, 14.191], [6.834, 2.07, 10.399], [7.622, 3.514, 17.078], [6.843, 3.628, 5.962], [0.14, 6.984, 9.94], [3.415, 3.443, 11.691], [3.557, 2.237, 12.748], [4.539, 4.596, 12.084], [3.92, 9.544, 17.163], [8.656, 5.58, 6.432], [10.145, 7.954, 12.257], [0.212, 9.227, 6.832], [0.235, 3.836, 11.568], [4.4, 2.756, 8.809], [6.895, 5.128, 13.244], [8.275, 7.118, 6.913], [7.513, 7.137, 10.142], [2.846, 6.893, 12.415], [4.267, 8.167, 5.47], [3.259, 9.254, 6.22], [3.869, 7.798, 8.588], [1.657, 8.867, 6.109], [5.261, 3.991, 6.223], [6.485, 9.777, 15.937], [6.156, 6.231, 10.829], [3.326, 8.502, 14.694], [4.216, 2.88, 5.598], [1.477, 9.149, 10.782], [10.129, 2.275, 14.001], [6.162, 4.858, 11.816], [3.668, 3.167, 10.134], [1.594, 2.156, 5.992], [10.28, 0.24, 6.345], [2.362, 7.375, 9.016], [4.608, 8.143, 9.982], [10.412, 4.214, 18.948], [8.092, 7.309, 8.533], [8.314, 1.747, 9.789], [5.187, 4.214, 18.837], [6.753, 3.59, 11.011], [3.715, 9.208, 7.79], [7.564, 5.618, 14.665], [5.876, 9.187, 13.101], [5.203, 6.975, 6.149], [1.844, 3.758, 11.682], [8.313, 3.641, 8.117], [10.14, 3.639, 14.877], [0.48, 9.351, 12.047], [0.012, 2.103, 8.143], [8.532, 6.177, 10.941], [4.516, 6.73, 7.589], [3.172, 1.799, 6.269], [5.078, 5.465, 5.523], [3.427, 1.845, 7.88], [0.094, 5.347, 12.139], [10.138, 3.672, 10.074], [3.462, 0.288, 5.713], [4.916, 3.97, 7.835], [3.534, 1.396, 15.237], [6.657, 1.0, 11.588], [9.313, 2.744, 9.011], [10.012, 6.612, 11.376], [0.502, 9.185, 8.451], [0.083, 7.787, 18.839], [4.28, 4.247, 22.718], [1.804, 2.492, 24.475], [4.613, 5.997, 24.529], [9.862, 2.489, 24.53], [1.804, 5.994, 24.476], [5.55, 6.052, 20.472], [9.403, 6.123, 19.133], [3.17, 9.494, 23.002], [7.053, 9.495, 24.474], [5.758, 7.743, 24.104], [0.506, 4.239, 24.105], [4.28, 0.745, 22.718], [1.752, 7.744, 22.517], [0.505, 7.74, 24.104], [2.874, 7.742, 18.988], [5.626, 9.455, 20.65], [0.508, 0.74, 24.105], [8.421, 9.492, 23.002], [7.778, 4.289, 18.571], [8.1, 5.904, 20.788], [9.532, 0.741, 22.717], [4.155, 2.517, 19.265], [7.003, 7.74, 22.517], [2.769, 0.797, 18.853], [1.804, 9.492, 24.475], [0.044, 0.697, 18.881], [7.054, 5.995, 24.477], [5.402, 7.848, 18.664], [2.881, 9.549, 20.861], [6.646, 4.3, 20.354], [6.634, 2.269, 16.946], [9.644, 5.987, 17.062], [1.484, 7.75, 20.407], [1.484, 4.282, 20.42], [3.169, 5.996, 23.003], [5.755, 0.743, 24.105], [4.612, 9.493, 24.529], [7.05, 2.492, 24.474], [4.138, 9.487, 19.195], [9.373, 9.471, 19.145], [9.863, 5.99, 24.527], [1.753, 4.243, 22.519], [9.109, 2.713, 17.168], [8.419, 2.49, 23.003], [8.42, 5.991, 23.002], [4.61, 2.496, 24.53], [8.142, 9.488, 20.838], [2.922, 2.526, 20.853], [7.403, 8.571, 10.857], [9.53, 4.239, 22.718], [8.126, 2.55, 20.803], [3.17, 2.495, 23.002], [7.002, 0.742, 22.518], [0.407, 2.472, 20.669], [5.755, 4.244, 24.106], [9.422, 2.337, 19.247], [7.0, 4.244, 22.519], [8.074, 7.722, 18.884], [1.753, 0.745, 22.517], [9.531, 7.742, 22.715], [6.723, 7.748, 20.362], [1.188, 1.764, 14.064], [2.69, 4.289, 18.794], [6.695, 0.734, 20.405], [1.455, 2.394, 16.994], [4.281, 7.745, 22.716], [9.862, 9.49, 24.529], [1.457, 0.708, 20.422], [2.898, 5.935, 20.821], [4.068, 6.02, 18.968], [1.844, 5.798, 16.335], [2.674, 3.912, 14.575], [4.295, 6.432, 16.735], [8.662, 9.017, 14.203], [0.354, 6.019, 20.609], [9.813, 10.439, 11.839], [0.358, 9.484, 20.659], [0.977, 7.514, 14.642], [7.056, 6.958, 15.496], [7.836, 10.012, 12.567], [5.609, 2.544, 20.699], [8.919, 1.252, 14.425], [9.917, 2.766, 12.452], [2.916, 6.078, 14.593], [8.037, 0.711, 18.887], [0.588, 4.131, 16.692], [9.425, 7.768, 15.733], [4.863, 6.691, 13.966], [1.153, 9.725, 15.917], [7.944, 0.725, 16.364], [7.477, 4.456, 15.786], [4.56, 7.891, 12.15], [5.227, 0.786, 18.981], [5.299, 8.2, 16.178], [9.067, 9.483, 17.013], [2.456, 0.562, 16.745], [9.069, 6.153, 14.383]]}, "structure_after_r2SCAN": {"cell_angstrom": [10.5, 10.5, 30.0], "elements": "Si Si O O O O Si Si O Si Si Si O O Si O O O O O Si Si Si O Si Si O O Si Si O Si O O O O O Si Si O O O O O O O O O O O Si O Si O O O Si O O O Si O O O O O O O O Si Si O O O O O O O O Hf Hf O Hf Hf O O Hf O O Hf Hf O O O Hf O O O O O O O Hf O O Hf Hf Hf Hf O O Hf Hf O O O Hf Hf O O O O O O Hf O O Hf Hf O O O O Hf O O Hf O O O Hf O Hf O O O O O O O O O Pa O O O Pa O Pa Pa O O In O Pa O Pa O In O", "tags": "01010001011101111101010101100000111011110001101110110101101000011001101012222211222222211221121212121111111222211221222111212212121221111122111111111111111111111111111111", "positions_angstrom": [[0.085, 1.847, 6.541], [1.105, 8.172, 9.517], [5.733, 1.923, 9.204], [1.477, 9.657, 13.185], [9.48, 2.924, 5.91], [9.494, 8.159, 6.481], [8.336, 3.964, 6.537], [1.703, 8.842, 14.554], [6.788, 7.422, 6.251], [2.614, 2.218, 14.116], [6.841, 2.078, 10.387], [7.438, 3.472, 16.92], [6.843, 3.628, 5.962], [0.136, 6.969, 9.926], [3.366, 3.444, 11.657], [3.47, 2.217, 12.702], [4.509, 4.574, 12.042], [3.77, 9.493, 16.992], [8.656, 5.58, 6.432], [10.099, 7.981, 12.203], [0.212, 9.227, 6.832], [0.198, 3.859, 11.534], [4.4, 2.756, 8.809], [6.834, 5.173, 13.153], [8.275, 7.118, 6.913], [7.48, 7.148, 10.113], [2.76, 6.831, 12.379], [4.267, 8.167, 5.47], [3.259, 9.254, 6.22], [3.869, 7.798, 8.588], [1.657, 8.867, 6.109], [5.261, 3.991, 6.223], [6.359, 9.77, 15.825], [6.12, 6.243, 10.757], [3.281, 8.447, 14.581], [4.216, 2.88, 5.598], [1.473, 9.148, 10.756], [10.013, 2.223, 13.89], [6.114, 4.878, 11.733], [3.625, 3.16, 10.111], [1.594, 2.156, 5.992], [10.28, 0.24, 6.345], [2.362, 7.375, 9.016], [4.591, 8.141, 9.991], [10.212, 4.133, 18.793], [8.092, 7.309, 8.533], [8.318, 1.744, 9.785], [4.964, 4.144, 18.649], [6.744, 3.608, 10.966], [3.715, 9.208, 7.79], [7.479, 5.63, 14.578], [5.811, 9.081, 12.974], [5.203, 6.975, 6.149], [1.806, 3.798, 11.673], [8.313, 3.641, 8.117], [10.014, 3.554, 14.811], [0.448, 9.366, 11.988], [0.012, 2.103, 8.143], [8.492, 6.194, 10.928], [4.516, 6.73, 7.589], [3.172, 1.799, 6.269], [5.078, 5.465, 5.523], [3.427, 1.845, 7.88], [0.03, 5.352, 12.131], [10.134, 3.715, 10.032], [3.462, 0.288, 5.713], [4.916, 3.97, 7.835], [3.383, 1.289, 15.145], [6.685, 1.03, 11.608], [9.313, 2.744, 9.011], [9.976, 6.616, 11.352], [0.502, 9.185, 8.451], [-0.095, 7.721, 18.644], [4.053, 4.189, 22.531], [1.577, 2.434, 24.288], [4.386, 5.939, 24.342], [9.636, 2.431, 24.343], [1.577, 5.936, 24.289], [5.329, 6.017, 20.239], [9.2, 6.049, 18.971], [2.943, 9.436, 22.816], [6.826, 9.437, 24.287], [5.531, 7.685, 23.917], [0.279, 4.181, 23.918], [4.053, 0.687, 22.532], [1.525, 7.686, 22.33], [0.278, 7.682, 23.917], [2.7, 7.685, 18.811], [5.413, 9.39, 20.479], [0.282, 0.682, 23.918], [8.194, 9.434, 22.815], [7.569, 4.248, 18.41], [7.873, 5.84, 20.611], [9.306, 0.683, 22.53], [3.966, 2.438, 19.089], [6.776, 7.682, 22.33], [2.583, 0.703, 18.704], [1.577, 9.434, 24.288], [-0.153, 0.627, 18.732], [6.827, 5.937, 24.29], [5.252, 7.84, 18.427], [2.666, 9.483, 20.68], [6.42, 4.251, 20.176], [6.45, 2.235, 16.768], [9.486, 5.887, 16.931], [1.289, 7.68, 20.222], [1.276, 4.215, 20.242], [2.942, 5.938, 22.816], [5.528, 0.685, 23.918], [4.385, 9.435, 24.342], [6.823, 2.434, 24.287], [3.942, 9.432, 19.032], [9.192, 9.396, 18.99], [9.636, 5.932, 24.34], [1.526, 4.185, 22.332], [8.918, 2.67, 17.02], [8.192, 2.432, 22.816], [8.193, 5.933, 22.815], [4.383, 2.438, 24.344], [7.925, 9.445, 20.651], [2.706, 2.486, 20.652], [7.453, 8.601, 10.804], [9.303, 4.181, 22.532], [7.904, 2.48, 20.614], [2.943, 2.437, 22.815], [6.775, 0.684, 22.331], [0.192, 2.403, 20.515], [5.528, 4.186, 23.919], [9.228, 2.271, 19.096], [6.773, 4.186, 22.332], [7.902, 7.659, 18.726], [1.526, 0.687, 22.331], [9.304, 7.684, 22.528], [6.521, 7.695, 20.174], [1.065, 1.687, 13.956], [2.437, 4.256, 18.558], [6.498, 0.674, 20.222], [1.206, 2.248, 16.894], [4.054, 7.687, 22.529], [9.636, 9.432, 24.342], [1.246, 0.636, 20.256], [2.682, 5.859, 20.62], [3.848, 5.947, 18.749], [1.642, 5.749, 16.223], [2.526, 3.81, 14.593], [4.098, 6.361, 16.57], [8.594, 8.946, 14.134], [0.14, 5.958, 20.438], [9.784, 10.455, 11.814], [0.149, 9.403, 20.497], [0.944, 7.408, 14.492], [7.014, 6.972, 15.429], [7.805, 9.976, 12.524], [5.392, 2.487, 20.52], [8.798, 1.186, 14.277], [9.851, 2.77, 12.363], [2.872, 5.97, 14.603], [7.841, 0.643, 18.686], [0.48, 4.048, 16.606], [9.413, 7.708, 15.644], [4.76, 6.63, 13.942], [1.012, 9.532, 15.822], [7.816, 0.688, 16.271], [7.298, 4.431, 15.642], [4.378, 7.903, 12.158], [5.045, 0.729, 18.803], [5.204, 8.193, 16.064], [8.949, 9.428, 16.864], [2.245, 0.469, 16.613], [9.002, 6.12, 14.308]]}, "run_times": ["melt and quench of 2 cells with the learned potential PET-MAD, 64 runs (170 atoms): 4,447 to 6,312 s each on 4 vCPUs (AMD EPYC).", "r²SCAN relaxation, 128 runs (170 atoms): 335 to 3,341 s each on 16 vCPUs (AMD EPYC, Intel Xeon).", "HSE06 single point, 4 runs (170 atoms): 583 to 734 s each on 16 vCPUs (AMD EPYC)."]}